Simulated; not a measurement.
{"step": "Co(tmeda)Cl2* → Co(tmeda)Cl* + Cl*", "abbreviations": {"tmeda": "tetramethylethylenediamine, C6H16N2"}, "face": "CoSi(100)", "about": "Part of a network of reactions for the thermal atomic layer deposition of CoSi on itself. The slab was cut from the crystal at rev-vdW-DF2's lattice (a = 4.419 Å), and is 7.5 Å thick, with its lowest 50% of atoms held and Co and Si outermost. In rev-vdW-DF2 it had the lowest surface energy, by only 1 to 3%, of 29 endings of 6 low-index faces that aren't polar, each in its smallest cell, at chemical potentials midway between those of the film's equilibria with its two neighbouring solids. In rev-vdW-DF2's tests of this slab with Cl, CO and an adatom, a finer k-mesh than the energies' moved an energy of adsorption by up to 0.008 eV (0.5%), a wider cell (where the site was the same) by 0.005 eV (0.3%), and more held layers by 0.01 eV (0.7%), where the percentages are of those energies' mean size. The clean slab has no moment in rev-vdW-DF2, but r²SCAN+rVV10 has a magnetic state that is 20 meV an atom lower, which isn't used.", "method": "Plane-wave PAW DFT in our DFT code. rev-vdW-DF2 made the structures and vibrations, from starts that learned potentials proposed, and r²SCAN+rVV10, optB88-vdW and RPBE are single points on those structures. optB88-vdW is close kin to rev-vdW-DF2, so their agreement shows little, and RPBE has no dispersion, so it binds large fragments too weakly. A star marks what is adsorbed. Each fragment is alone in its cell on a clean face, where a film that grows is crowded and rough. Energies are electronic, with no zero-point energy unless they say so. The slab is Co64Si64, with its lowest 64 atoms held, in a cell of 1.56 nm² by 27.5 Å, with a dipole correction. Its k-mesh is 2×2 shifted for structures and 2×2 shifted for energies, which are extrapolated from a Gaussian smearing of 0.2 eV. Each energy had a search for lower electronic states. rev-vdW-DF2's also tested for a magnet, and the other methods have spin only where it found one. Wavenumbers are with the slab held still, so by the reduced mass the stretch of a bond to one of its atoms is too low, by up to about half where that atom is much the lighter. Reactants and products are each at their lowest found, and apart, from runs that aren't among those timed here. For a metal complex that any cycle doses, a whole silane, H2, O2, O3 and N2O, that is only among the forms in which it lands from the gas. Free molecules and solids were relaxed in rev-vdW-DF2 too, in cells and meshes of their own, and each method has one cutoff for them and the slab. Atoms count as bonded within 1.22 times the sum of their covalent radii plus 0.1 Å, and hollows of different stacking aren't told apart.", "search": "The learned potential PET-MAD began 18 scans and 40 guesses with the bonds half made, and refined the lowest, which it also tried at 24 other places. Another learned potential climbed from 32 copies of the lowest tops. A second search began from a low pose of Co(tmeda)Cl2* that DFT had relaxed. DFT tried 5 of the lowest paths, and a lower one may exist. Moves between sites and conformers are taken to be faster than the step. One calculator jumped between all these structures, which is the likely cause of any warning on its trajectory's energy.", "known_errors": ["Against 15 barriers of small molecules on Ru, Rh, Ir and NiAl, derived from measurements (three are those of functionals that match molecular beams, one of them RPBE), the mean absolute error was 0.41 eV (46% of the mean size) in rev-vdW-DF2, 0.50 (55%) in r²SCAN+rVV10, 0.35 (39%) in optB88-vdW and 0.16 (18%) in RPBE. On average rev-vdW-DF2 put the 7 from the gas 0.56 eV (77%) too low, the 5 splittings on the surface 0.29 eV (31%) too low and the 3 recombinations 0.28 eV (22%) too high. In rev-vdW-DF2, 29 differences between them of over 0.2 eV (0.87 on average) were 58% off, and 86% had the right sign. So rev-vdW-DF2 missed our pass mark (0.2 eV and 25%, with differences under 50% off and 85% right in sign). RPBE met it. Trends between faces are barely tested. No measured case had a halogen, a precursor or a large ligand, or was on Mo or a silicide.", "In all 26 whole reactions that were checked against tabulated enthalpies (of metal halides, carbonyls and RuO₄), all four methods put the way from the gaseous precursor to the film too far uphill, by a mean 1.6 to 1.9 eV a molecule (47% to 57% of the mean size). Their spread doesn't show this error, and how it's shared among the steps is unknown.", "A random 162 steps were searched again on PET-MAD alone, about three times as hard and from another seed. In rev-vdW-DF2 its top was over 0.1 eV lower (about 14% of a typical barrier) in 24, and that much higher in 11. Only 10 of the lower ones were converged saddles that lead to the products, and those were at most 0.5 eV lower.", "As a test of the program alone, VASP made r²SCAN+rVV10 single points on the same structures for 1099 steps of smaller fragments without spin. Its barriers differed from our DFT code's by a mean 0.004 eV (0.6% of their mean size), and by at most 0.03."], "outcome": "The top is a saddle that was converged on DFT's forces, with a negative curvature along its mode. DFT relaxations from its two sides gave the structures before and after it. Those could stop at 0.05 eV/Å, so either may be a shelf and no true minimum.", "top_above_the_reactants_eV": {"rev-vdW-DF2": 0.14, "r²SCAN+rVV10": 0.18, "optB88-vdW": 0.13, "RPBE": 0.13, "range": "0.05 eV, 34% of their mean size (0.05 eV without RPBE)"}, "top_above_the_free_molecule_eV": {"rev-vdW-DF2": -3.58, "r²SCAN+rVV10": -3.0, "optB88-vdW": -3.52, "RPBE": -1.01, "range": "2.57 eV, 93% of their mean size (0.58 eV without RPBE)", "signs": "agree"}, "reaction_energy_eV": {"rev-vdW-DF2": 0.22, "r²SCAN+rVV10": 0.25, "optB88-vdW": 0.26, "RPBE": 0.07, "range": "0.19 eV, 95% of their mean size (0.04 eV without RPBE)", "signs": "agree"}, "rates": {"about": "By transition-state theory, at kT/h over the highest in free energy of the top and the two sides, with no tunnelling, diffusion or count of equivalent paths. Where two fragments meet, a constant is per site, and is to be multiplied by both coverages. The adsorbate's atoms vibrate harmonically on a rigid slab, with imaginary modes and those under 50 cm⁻¹ raised to that, which understates the entropy of what is loosely bound.", "°C": [200, 300, 400], "forward": {"rev-vdW-DF2_zero_point_change_to_the_top_eV": -0.01, "rev-vdW-DF2_prefactor_over_the_top_at_300_°C_per_s": "4.6e+12", "log10_rate_constant_per_s": {"rev-vdW-DF2": [11.0, 11.5, 11.7], "r²SCAN+rVV10": [10.7, 11.2, 11.4], "optB88-vdW": [10.6, 11.2, 11.6], "RPBE": [11.3, 11.6, 11.7], "range": [0.7, 0.4, 0.3], "range_without_RPBE": [0.4, 0.3, 0.3]}}, "backward": {"rev-vdW-DF2_zero_point_change_to_the_top_eV": 0.0, "rev-vdW-DF2_prefactor_over_the_top_at_300_°C_per_s": "2.3e+12", "log10_rate_constant_per_s": {"rev-vdW-DF2": [13.0, 13.1, 13.0], "r²SCAN+rVV10": [13.0, 13.0, 12.9], "optB88-vdW": [13.0, 13.1, 13.1], "RPBE": [11.7, 11.9, 11.9], "range": [1.3, 1.2, 1.2], "range_without_RPBE": [0.0, 0.1, 0.2]}}, "from_the_gas": {"about": "Of an ideal gas that is trapped at every collision, and then either leaves or takes this step, on 15 sites a nm².", "collisions_per_site_and_s_at_10_Pa": [5100.0, 4700.0, 4300.0], "log10_chance_per_collision": {"rev-vdW-DF2": [0.0, 0.0, 0.0], "r²SCAN+rVV10": [0.0, 0.0, 0.0], "optB88-vdW": [0.0, 0.0, 0.0], "RPBE": [0.0, -0.3, -1.2], "range": [0.0, 0.3, 1.2], "range_without_RPBE": [0.0, 0.0, 0.0]}}}, "in_rev-vdW-DF2": {"apart": {"Co(tmeda)Cl2*": "Co to 2 Co and 2 Si; N to 1 Co; Cl to 1 Co (×2)", "Co(tmeda)Cl*": "Co to 2 Co and 2 Si; N to 1 Co; Cl to 1 Co", "Cl*": "Cl to 1 Co and 1 Si"}, "along_the_path": {"before": {"eV_against_the_top_on_the_structures_mesh": -0.14, "parting_Co1–Cl26_Å": 2.43, "bonded": "Co to 2 Co and 2 Si; N to 1 Co; Cl to 1 Co (×2)"}, "top": {"eV_against_the_top_on_the_structures_mesh": 0.0, "parting_Co1–Cl26_Å": 3.27, "bonded": "Co to 2 Co and 2 Si; N to 1 Co; Cl to 1 Co (×2)"}, "after": {"eV_against_the_top_on_the_structures_mesh": -0.07, "parting_Co1–Cl26_Å": 3.88, "bonded": "Co to 2 Co and 2 Si; N to 1 Co; Cl to 1 Co and 1 Si; Cl to 1 Co"}}, "at_the_top": {"bonds_to_the_slab_Å": {"Co1–Si(s)": [2.16, 2.27], "Co1–Co(s)": [2.55, 2.7], "N6–Co(s)": [2.21], "Cl26–Co(s)": [2.28], "Cl27–Co(s)": [2.24]}, "own_bonds_Å": {"C2–N6": 1.48, "N6–C7": 1.48, "N6–C11": 1.49, "C11–C14": 1.52, "Co1–N17": 2.17, "C14–N17": 1.49, "N17–C18": 1.48, "N17–C22": 1.49, "Co1–Cl27": 2.25}, "bader_charge_e": -0.88, "bader_charges_e": {"Co1": 0.06, "C2": 0.28, "N6": -0.91, "C7": 0.28, "C11": 0.28, "C14": 0.29, "N17": -0.92, "C18": 0.27, "C22": 0.28, "Cl26": -0.59, "Cl27": -0.52}, "work_function_eV": {"clean": 4.79, "with_it": 4.04}, "d_band_centre_of_the_bonded_atoms_when_clean_eV": -1.12, "largest_move_of_a_slab_atom_Å": 0.22, "wavenumbers_cm-1": "54i 61 75 82 89 108 127 144 157 179 186 209 210 227 230 248 256 281 289 299 312 325 345 358 370 436 459 484 497 547 803 813 859 964 967 990 1001 1046 1065 1081 1092 1118 1130 1166 1171 1214 1220 1269 1295 1328 1373 1381 1391 1407 1413 1417 1422 1424 1432 1436 1445 1446 1448 1453 1459 2872 2876 2882 2891 2899 2903 2932 2945 2994 2996 3000 3018 3032 3035 3042 3066", "structure_Å": "Co1 0.00 0.00 1.29; C2 0.30 4.97 2.64; H3 0.39 5.11 3.73; H4 0.16 5.95 2.16; H5 1.22 4.50 2.25; N6 -0.86 4.09 2.34; C7 -2.05 4.74 2.93; H8 -1.92 4.85 4.02; H9 -2.95 4.15 2.72; H10 -2.17 5.74 2.49; C11 -0.60 2.82 3.07; H12 -0.40 3.07 4.13; H13 0.32 2.38 2.66; C14 -1.75 1.82 2.97; H15 -2.31 1.99 2.04; H16 -2.45 1.97 3.82; N17 -1.33 0.39 2.96; C18 -2.59 -0.39 3.00; H19 -3.13 -0.19 3.94; H20 -2.36 -1.46 2.92; H21 -3.23 -0.08 2.16; C22 -0.60 0.08 4.22; H23 -1.24 0.28 5.09; H24 -0.32 -0.99 4.21; H25 0.32 0.67 4.29; Cl26 -0.57 -3.08 2.23; Cl27 1.96 0.44 2.29; Co(s) -1.63 0.04 -0.85; Si(s) 0.51 -0.95 -0.70; Si(s) -0.07 1.75 0.03; Co(s) 2.18 0.51 0.06; Co(s) -1.03 3.82 0.15; Co(s) -1.00 -2.50 0.07"}}, "notes": ["Whatever has over nine atoms other than H is in a wider cell than the rest. Each energy is taken against its own cell's clean slab.", "In rev-vdW-DF2, r²SCAN+rVV10, optB88-vdW the top lies below the reactants or the products, so the barrier is only the rise to the higher of those."], "notes_on_the_results": {"doubts": ["Co(tmeda)Cl2* has a moment, but r²SCAN+rVV10 would make the whole slab a magnet. So that method ran without spin, and its energy includes rev-vdW-DF2's change with spin, of -0.00 eV."]}, "run_times": ["a search for a fragment's poses with the learned potential PET-MAD (155 atoms): 836 s on 16 vCPUs (AMD EPYC).", "a search for a step's saddles with the learned potential PET-MAD, 2 runs (155 atoms): 1,306 to 1,835 s each on 16 vCPUs (AMD EPYC).", "rev-vdW-DF2 search for a saddle and its ends in our DFT code, with the learned potential PET-MAD choosing the steps, 3 runs (155 atoms): 1,106 to 6,942 s each on 16 vCPUs (AMD EPYC, Intel Xeon).", "rev-vdW-DF2 relaxation of a slab in our DFT code (128 atoms): 64 s on 16 vCPUs (AMD EPYC).", "rev-vdW-DF2 single point on a slab in our DFT code, with a search for lower electronic states, 3 runs (128 to 155 atoms): 39 to 6,144 s each on 16 vCPUs (AMD EPYC, Intel Xeon).", "r²SCAN+rVV10 single point on a slab in our DFT code, with a search for lower electronic states, 2 runs (128 to 155 atoms): 226 to 556 s each on 16 vCPUs (AMD EPYC, Intel Xeon).", "optB88-vdW single point on a slab in our DFT code, with a search for lower electronic states, 2 runs (128 to 155 atoms): 64 to 73 s each on 16 vCPUs (AMD EPYC).", "RPBE single point on a slab in our DFT code, with a search for lower electronic states, 2 runs (128 to 155 atoms): 42 to 75 s each on 16 vCPUs (AMD EPYC, Intel Xeon).", "searches for saddles and their ends with a learned potential, and not DFT (155 atoms): 23 s on one shared H100.", "rev-vdW-DF2 force constants of an adsorbate by finite differences in our DFT code, 5 runs (155 atoms): 993 to 2,181 s each on 16 vCPUs (AMD EPYC, Intel Xeon)."]}